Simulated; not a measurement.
{"material": "amorphous Ti₀.₇Be₀.₃O₁.₇ on Si", "family": "amorphous insulators on silicon, germanium and other cubic channels", "design": {"channel": "Si", "host": "Ti", "guest": "Be", "share": 0.3, "nitrogen": 0}, "what": "one cell of amorphous Ti₀.₇Be₀.₃O₁.₇", "formula": "Be12Ti28O68", "method": "Quenched from the melt with the learned potential PET-MAD, which also gave the vibrations, and relaxed with its cell in r²SCAN (our DFT code). The gap with vibrations is from one snapshot, so its difference from the gap at rest is noisy. A gap is at Γ. It passes over one filled level for every 20 anions, and up to as many empty ones that are spread over fewer than ten atoms. Our DFT code is version 0.2.0, and VASP is version 6.6.1, in our patched build r10. PET-MAD gives forces in two ways, as the gradient of its energy and by a quicker direct prediction, which needn't agree with it. This cell was quenched with the gradient, and the glasses in the method's own check against measurements with the direct forces. The optical permittivity is from r²SCAN in VASP.", "check_against_measurements": {"summary": "This method failed its check, against internal photoemission from one group on 12 channels and photoemission from seven groups on silicon. Between channels, a change in the insulator's conduction edge over the channel's valence edge was 0.68 eV off (root mean square), where 0.5 was allowed and predicting no change gives 0.70. A change of insulator was 0.69 eV off for electrons, against 0.64, and 0.87 for holes, against 0.92. Without silica, both were about twice as far off as predicting no change. Against internal photoemission, the conduction edges of insulators other than silica lay 0.5 eV too low on silicon, on average, and 0.5 eV too high on germanium. Barriers for holes were 0.7 eV too high on average, and Al₂O₃'s and HfO₂'s on silicon 0.9 to 2.3 eV too high. Nine of the alloy channels weren't compared, SiGe among them. The channel's gap, which the barrier for electrons subtracts, is unchecked, as are the density, the permittivity and the bonds.", "properties": {}}, "caveats": ["By our own rule, a cell is partly crystallised if its cations' strongest Bragg peak is over half a perfect crystal's. Glassy ones have 0.15 to 0.4 of it, and some lie between.", "The hybrid's gaps of these glasses can miss those of real films by about 2 eV either way. Silica's is 9.9 eV against a measured 8.9 (Afanas'ev and Stesmans, 2000)."], "quench_ps": 14.1, "partly_crystallised": false, "density_g_cm3": 3.134, "optical_permittivity_zz": 4.2, "gap_ev": {"r2scan": 3.493, "hse06": 4.699, "dielectric_dependent_pbe0": 5.353, "dielectric_dependent_pbe0_with_vibrations": 5.107}, "cations": {"Be": {"anions_around": 3.667, "median_bond_angstrom": 1.619}, "Ti": {"anions_around": 5.071, "median_bond_angstrom": 1.906}}, "largest_force_left_ev_angstrom": 0.025, "structure_from_learned_potential": {"lattice_angstrom": [[11.066, 0.0, 0.0], [0.0, 11.066, 0.0], [0.0, 0.0, 11.066]], "sites_fractional": [["O", 0.0222, 0.9043, 0.3482], ["Be", 0.2238, 0.4357, 0.6003], ["O", 0.5406, 0.4481, 0.1359], ["O", 0.5673, 0.2536, 0.7445], ["Ti", 0.3778, 0.9802, 0.1662], ["Be", 0.9895, 0.5994, 0.8643], ["O", 0.0872, 0.2558, 0.1379], ["O", 0.3655, 0.8445, 0.2698], ["Be", 0.444, 0.596, 0.8725], ["O", 0.7657, 0.9417, 0.2589], ["O", 0.2206, 0.7359, 0.3846], ["Ti", 0.4165, 0.8571, 0.9254], ["Ti", 0.6968, 0.8469, 0.7636], ["O", 0.128, 0.6807, 0.8821], ["O", 0.8791, 0.9865, 0.522], ["O", 0.3493, 0.4267, 0.5216], ["Ti", 0.7604, 0.608, 0.6774], ["Ti", 0.3781, 0.5036, 0.1016], ["O", 0.8392, 0.9136, 0.8199], ["O", 0.8331, 0.0801, 0.0238], ["O", 0.6028, 0.5228, 0.6541], ["O", 0.5437, 0.4948, 0.4063], ["O", 0.2128, 0.272, 0.9227], ["O", 0.0424, 0.5768, 0.4182], ["O", 0.2415, 0.2715, 0.3695], ["Ti", 0.0174, 0.6157, 0.5828], ["Ti", 0.8748, 0.5468, 0.3597], ["O", 0.7467, 0.8335, 0.0355], ["O", 0.2059, 0.1771, 0.6969], ["O", 0.0272, 0.7737, 0.5378], ["O", 0.3239, 0.1319, 0.09], ["O", 0.2791, 0.893, 0.0476], ["O", 0.5421, 0.4996, 0.894], ["Ti", 0.0548, 0.2251, 0.6295], ["Ti", 0.7346, 0.228, 0.0361], ["Ti", 0.36, 0.8337, 0.4424], ["O", 0.4743, 0.9527, 0.4653], ["O", 0.3174, 0.5319, 0.9495], ["O", 0.0727, 0.9715, 0.7007], ["O", 0.6755, 0.0375, 0.6983], ["Ti", 0.2443, 0.1128, 0.4428], ["O", 0.3786, 0.1036, 0.8472], ["Ti", 0.5246, 0.0977, 0.4012], ["Ti", 0.6389, 0.8809, 0.1672], ["O", 0.9366, 0.4025, 0.298], ["O", 0.6132, 0.1316, 0.9565], ["O", 0.622, 0.7387, 0.2242], ["O", 0.3023, 0.8769, 0.7962], ["Ti", 0.065, 0.7246, 0.0263], ["Be", 0.2473, 0.2802, 0.7871], ["O", 0.0318, 0.8909, 0.0239], ["Ti", 0.6224, 0.3999, 0.7861], ["Ti", 0.6001, 0.394, 0.2802], ["Be", 0.6884, 0.6194, 0.1879], ["O", 0.7064, 0.5901, 0.0544], ["O", 0.1644, 0.5733, 0.6374], ["Ti", 0.0596, 0.7328, 0.342], ["Ti", 0.7709, 0.0978, 0.5845], ["O", 0.5285, 0.0303, 0.2501], ["Ti", 0.5461, 0.0989, 0.8182], ["O", 0.3893, 0.1672, 0.5012], ["O", 0.0797, 0.1147, 0.4988], ["Ti", 0.8674, 0.934, 0.9778], ["Ti", 0.9262, 0.2774, 0.2039], ["O", 0.1311, 0.7152, 0.181], ["O", 0.8683, 0.228, 0.6229], ["O", 0.6801, 0.1237, 0.4524], ["Ti", 0.8849, 0.9961, 0.3482], ["Be", 0.7678, 0.6865, 0.9757], ["O", 0.3814, 0.6118, 0.7437], ["O", 0.7173, 0.7621, 0.6246], ["Be", 0.1595, 0.9484, 0.0065], ["O", 0.4594, 0.7124, 0.9492], ["O", 0.3461, 0.6181, 0.1984], ["O", 0.8968, 0.3009, 0.0343], ["Ti", 0.0499, 0.3213, 0.9485], ["Be", 0.6289, 0.4821, 0.0105], ["Ti", 0.2422, 0.5599, 0.8], ["Be", 0.8705, 0.32, 0.7332], ["Be", 0.2817, 0.1486, 0.9553], ["Ti", 0.2383, 0.2342, 0.2031], ["O", 0.843, 0.5663, 0.5289], ["O", 0.7248, 0.2754, 0.1946], ["O", 0.4307, 0.7025, 0.5071], ["O", 0.1659, 0.0529, 0.9191], ["Be", 0.3736, 0.3072, 0.4361], ["O", 0.6841, 0.3566, 0.951], ["O", 0.9315, 0.6143, 0.7336], ["Ti", 0.4703, 0.5457, 0.539], ["O", 0.2617, 0.4042, 0.7378], ["O", 0.549, 0.9124, 0.825], ["O", 0.0502, 0.4747, 0.9147], ["O", 0.9018, 0.6851, 0.2809], ["Be", 0.2732, 0.7265, 0.246], ["O", 0.4958, 0.2768, 0.3447], ["O", 0.2343, 0.944, 0.5174], ["O", 0.2682, 0.0629, 0.2902], ["O", 0.7262, 0.5166, 0.2816], ["Ti", 0.2235, 0.0135, 0.7709], ["O", 0.0993, 0.3599, 0.5709], ["O", 0.9891, 0.2741, 0.7964], ["Ti", 0.0625, 0.9382, 0.5456], ["O", 0.9193, 0.6715, 0.9774], ["O", 0.7222, 0.694, 0.8341], ["O", 0.9245, 0.1418, 0.2947], ["O", 0.5025, 0.9236, 0.0629], ["O", 0.7844, 0.4258, 0.749], ["O", 0.3019, 0.3734, 0.1598]]}, "structure_after_r2scan": {"lattice_angstrom": [[11.042, 0.277, 0.147], [0.277, 11.078, -0.231], [0.147, -0.231, 10.999]], "sites_fractional": [["O", 0.0293, 0.8964, 0.346], ["Be", 0.2205, 0.4326, 0.5991], ["O", 0.5507, 0.4401, 0.1424], ["O", 0.5729, 0.2575, 0.7461], ["Ti", 0.372, 0.9778, 0.1631], ["Be", 0.9846, 0.6037, 0.8644], ["O", 0.0912, 0.2689, 0.1393], ["O", 0.3632, 0.8449, 0.2652], ["Be", 0.4368, 0.5926, 0.87], ["O", 0.7712, 0.9444, 0.2515], ["O", 0.2292, 0.727, 0.3788], ["Ti", 0.4165, 0.8636, 0.9154], ["Ti", 0.7004, 0.8468, 0.7677], ["O", 0.1195, 0.6808, 0.8745], ["O", 0.8807, 0.9902, 0.5162], ["O", 0.3492, 0.427, 0.5235], ["Ti", 0.7582, 0.6027, 0.6828], ["Ti", 0.3916, 0.4968, 0.0875], ["O", 0.8483, 0.9002, 0.8207], ["O", 0.8269, 0.076, 0.0174], ["O", 0.601, 0.5237, 0.6672], ["O", 0.5544, 0.4852, 0.426], ["O", 0.2111, 0.2732, 0.922], ["O", 0.0473, 0.5713, 0.4156], ["O", 0.2438, 0.2776, 0.3698], ["Ti", 0.0171, 0.6158, 0.5808], ["Ti", 0.8725, 0.5497, 0.3582], ["O", 0.7366, 0.8364, 0.0309], ["O", 0.2036, 0.1741, 0.6918], ["O", 0.0298, 0.7731, 0.5372], ["O", 0.3237, 0.1319, 0.0867], ["O", 0.2776, 0.8956, 0.0426], ["O", 0.5284, 0.4926, 0.9167], ["Ti", 0.0514, 0.229, 0.6302], ["Ti", 0.7345, 0.2259, 0.0381], ["Ti", 0.3632, 0.8318, 0.4385], ["O", 0.4759, 0.9484, 0.4598], ["O", 0.3097, 0.5444, 0.9475], ["O", 0.0698, 0.9763, 0.6968], ["O", 0.6857, 0.0385, 0.7084], ["Ti", 0.2392, 0.1206, 0.4392], ["O", 0.3764, 0.1082, 0.8413], ["Ti", 0.522, 0.0955, 0.4041], ["Ti", 0.6351, 0.8872, 0.1709], ["O", 0.9306, 0.3938, 0.3123], ["O", 0.6032, 0.1423, 0.9641], ["O", 0.6222, 0.7492, 0.2326], ["O", 0.3048, 0.879, 0.7849], ["Ti", 0.065, 0.7226, 0.0278], ["Be", 0.2471, 0.2745, 0.785], ["O", 0.0334, 0.8906, 0.0278], ["Ti", 0.6212, 0.4024, 0.7934], ["Ti", 0.604, 0.39, 0.2892], ["Be", 0.6852, 0.6242, 0.1931], ["O", 0.7043, 0.5926, 0.0566], ["O", 0.1641, 0.5722, 0.6363], ["Ti", 0.0676, 0.7213, 0.3406], ["Ti", 0.7689, 0.1019, 0.5887], ["O", 0.5244, 0.0292, 0.2483], ["Ti", 0.5461, 0.1051, 0.8218], ["O", 0.3867, 0.1685, 0.4994], ["O", 0.0758, 0.1164, 0.4951], ["Ti", 0.8662, 0.9236, 0.9789], ["Ti", 0.927, 0.2722, 0.2073], ["O", 0.1412, 0.7082, 0.1751], ["O", 0.8653, 0.2286, 0.6301], ["O", 0.674, 0.1255, 0.4606], ["Ti", 0.8908, 0.992, 0.3411], ["Be", 0.7614, 0.6892, 0.979], ["O", 0.3829, 0.5929, 0.7355], ["O", 0.7143, 0.76, 0.6285], ["Be", 0.1556, 0.9511, 0.0046], ["O", 0.4617, 0.7177, 0.9245], ["O", 0.3673, 0.6182, 0.1854], ["O", 0.8985, 0.2929, 0.0386], ["Ti", 0.0481, 0.3273, 0.954], ["Be", 0.634, 0.4798, 0.0207], ["Ti", 0.2383, 0.5556, 0.7977], ["Be", 0.8686, 0.3215, 0.7423], ["Be", 0.2787, 0.1483, 0.9534], ["Ti", 0.2425, 0.2446, 0.2005], ["O", 0.8443, 0.5686, 0.5287], ["O", 0.7306, 0.2723, 0.202], ["O", 0.4299, 0.701, 0.5112], ["O", 0.1628, 0.0549, 0.9196], ["Be", 0.3754, 0.3083, 0.4351], ["O", 0.6936, 0.3562, 0.9502], ["O", 0.9296, 0.61, 0.7338], ["Ti", 0.4642, 0.5466, 0.555], ["O", 0.2542, 0.3978, 0.737], ["O", 0.5497, 0.9222, 0.823], ["O", 0.0417, 0.481, 0.9245], ["O", 0.9107, 0.6821, 0.2776], ["Be", 0.2819, 0.7234, 0.2391], ["O", 0.4959, 0.2765, 0.3421], ["O", 0.2352, 0.9459, 0.5104], ["O", 0.2573, 0.0661, 0.2853], ["O", 0.7259, 0.5245, 0.2837], ["Ti", 0.2177, 0.0143, 0.765], ["O", 0.0962, 0.3602, 0.5712], ["O", 0.9892, 0.2797, 0.8001], ["Ti", 0.0638, 0.9369, 0.5391], ["O", 0.9151, 0.6835, 0.981], ["O", 0.7195, 0.6924, 0.8368], ["O", 0.9356, 0.1315, 0.2842], ["O", 0.5005, 0.9205, 0.0594], ["O", 0.783, 0.4316, 0.7531], ["O", 0.3084, 0.3782, 0.1524]]}, "run_times": ["r²SCAN and HSE06 on the channel's crystal in our DFT code (8 atoms): 26 s on 16 vCPUs (Intel Xeon).", "melt and quench of the insulator on the channel with PET-MAD, 10 runs (228 atoms): 713 to 1,749 s each on 16 vCPUs (AMD EPYC, Intel Xeon).", "r²SCAN relaxation of the stack in our DFT code, 10 runs (228 atoms): 120 to 302 s each on 16 vCPUs (AMD EPYC, Intel Xeon).", "melt, quench and vibrations of the glass with PET-MAD, on its energy's gradient, 6 runs (108 atoms): 2,911 to 4,713 s each on 4 vCPUs (AMD EPYC).", "r²SCAN relaxation of the glass in our DFT code, 6 runs (108 atoms): 158 to 647 s each on 16 vCPUs (AMD EPYC, Intel Xeon).", "levels of the glass in our DFT code, once with HSE06 and twice with dielectric-dependent PBE0, 6 runs (108 atoms): 266 to 341 s each on 16 vCPUs (AMD EPYC)."]}